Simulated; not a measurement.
{"material": "amorphous SiO₂/largely crystalline HfO₂ with an oxide layer of 75% Y and 25% Mg", "family": "dipole layers between amorphous silica and largely crystalline hafnia", "design": {"dopant": "Mg", "codopant": "Y", "share": 75}, "added_cations_1e14_per_cm2": {"Mg": 1.81, "Y": 5.44}, "method": "Learned potentials made this structure. NEP89 quenched the two films, and PET-MAD relaxed them, and then, with every mass set to 25 u, melted the middle of the stack at 5000 K, held it at 3200 K for 4.5 ps, cooled it to 1400 K in 9 ps and then to 100 K, and relaxed it. r²SCAN at 500 eV (PAW, Γ point, dipole correction) then relaxed it for up to 12 steps, towards 0.12 eV/Å. Atoms tagged 0 stayed where the potentials put them, and those tagged 2 moved as one body. The undoped stacks' and crystalline oxides' values were calculated beforehand in the DFT code, with the same PAW files. A threshold shift is the vacuum step of a blank, which is the same stack with a layer of HfO₂, less this stack's.", "check_against_measurements": "This method missed its check: for six elements, differences between mean shifts were 0.32 V off, where 0.25 was allowed and predicting no change gives 0.44. That supports a large change's direction, and not its size. The other quantities are unchecked. Measured with Y alone, in other stacks: −0.14 V for 0.1 nm of its oxide, and −0.22 V for 0.7 nm (Zheng et al., IEEE Transactions on Electron Devices, 2022).", "limits": "There is no silicon channel, gate metal or fixed charge, and the layer was put at the interface by hand. The potentials have no explicit long-range electrostatics. PET-MAD's energies favour large dipoles more than r²SCAN's do, so it probably exaggerates differences between layers. The slab's free faces can set its gap. The melt's height is fixed by an assumed volume for each oxide, which the added thickness mostly repeats.", "note": "This is one small glass. Its step scatters from glass to glass by 0.6 to 1.2 V, depending on the layer, so only the mean of many is a prediction. A state's shares are as the DFT code divides it among the atoms, and another division would give other shares.", "zero_of_the_shifts": "The blank only adds HfO₂ to HfO₂, which should shift nothing, yet its vacuum step lies 0.26 ± 0.05 V from that of the stack with no layer, for an unknown cause. So the zero of these shifts is unsure by about that much, and those from the blank were mostly more negative than the measured ones.", "threshold_shift_of_all_cells_V": {"mean": -0.417, "standard_error": 0.074, "cells": 127, "mean_from_the_stack_with_no_layer": -0.151}, "r2SCAN": {"vacuum_step_hafnia_less_silica_eV": 0.788, "slab_gap_eV": 3.418, "highest_filled_state_shares": {"O": 0.96, "Si": 0.0, "Hf": 0.04, "Y": 0.0, "Mg": 0.0}, "lowest_empty_state_shares": {"O": 0.67, "Si": 0.29, "Hf": 0.0, "Y": 0.04, "Mg": 0.0}, "threshold_shift_V": -2.206, "largest_force_left_eV_per_angstrom": 1.474, "dopants": {"Mg": {"effective_coordination_number": 4.12, "oxygen_bond_angstrom": 2.028, "share_of_its_oxygens_on_Si": 0.89, "share_of_its_oxygens_on_Hf": 0.11}, "Y": {"effective_coordination_number": 5.57, "oxygen_bond_angstrom": 2.258, "share_of_its_oxygens_on_Si": 0.55, "share_of_its_oxygens_on_Hf": 0.55}}, "Si_O_Si_bridges": 40, "oxygens_on_one_Si": 16, "O_O_bonds": 0}, "structure_from_the_learned_potentials": {"cell_angstrom": [10.5, 10.5, 29.0], "elements": "O O O O O O Si O O O O O Si Si O O Si O O Si O O Si Si O O O Si O Si Si O O O O O Si O O O Si O O Si Si Si O Si Si Si Si Si O O Si Si O O O O O Si O O Si O O O O O O O Hf O Hf Hf O Hf Hf Hf O Hf O O O O O O O Hf Hf O Hf Hf O O O O Hf O O O Hf O O O O Hf O O O O O Hf O O O Hf Hf Hf O Hf O O O Hf Hf O O O O O O O O O O Hf Hf O O O Hf O O Y Y Y O Mg Y Mg O O Y Y O O O O O O O", "tags": "1101110100001111010000111111010101100110101000101111100111111001100000012111212122221221212121112122112121121112211121111222212211221222212111221111111111111111111", "positions_angstrom": [[6.803, 3.814, 13.405], [1.198, 2.851, 13.8], [5.738, 10.232, 6.278], [4.176, 7.393, 13.408], [2.751, 6.535, 11.317], [5.092, 2.561, 9.429], [6.43, 6.566, 7.506], [7.314, 6.961, 11.048], [1.25, 0.537, 7.391], [0.655, 1.933, 5.271], [3.642, 8.702, 6.716], [6.142, 5.999, 9.028], [3.86, 6.089, 12.441], [5.295, 8.616, 13.604], [10.074, 1.29, 9.12], [4.992, 9.462, 12.243], [0.728, 7.141, 7.907], [2.325, 2.019, 9.31], [9.621, 7.134, 5.361], [8.644, 1.46, 8.245], [10.139, 5.967, 7.665], [3.02, 0.403, 5.598], [3.587, 10.099, 11.789], [10.227, 2.33, 13.532], [8.825, 8.684, 12.256], [6.971, 4.237, 10.626], [8.519, 6.013, 13.069], [8.304, 4.504, 13.648], [0.461, 9.756, 5.165], [7.91, 7.392, 12.497], [0.999, 1.764, 8.428], [1.146, 0.05, 15.439], [2.16, 6.698, 7.255], [1.19, 7.503, 9.454], [5.11, 5.684, 11.534], [4.944, 6.432, 6.792], [1.363, 0.512, 5.775], [7.705, 2.354, 9.168], [5.572, 4.032, 19.592], [7.773, 0.113, 8.019], [3.881, 1.468, 9.365], [8.379, 9.39, 5.849], [3.313, 5.033, 13.488], [7.14, 9.61, 6.906], [4.124, 10.233, 6.656], [3.674, 7.267, 7.427], [6.568, 1.873, 11.584], [10.28, 2.947, 6.256], [2.709, 7.595, 10.119], [9.738, 8.175, 16.302], [1.83, 9.679, 14.247], [6.398, 5.732, 10.573], [9.312, 3.487, 12.844], [0.056, 8.493, 7.312], [9.87, 8.713, 5.859], [6.55, 2.737, 10.219], [10.2, 9.123, 17.673], [2.651, 9.09, 10.828], [10.022, 0.904, 12.708], [6.811, 6.699, 18.24], [7.199, 1.295, 14.191], [9.252, 5.818, 6.308], [8.962, 2.128, 6.794], [6.722, 7.827, 13.55], [6.344, 2.241, 13.179], [9.746, 4.379, 5.665], [3.961, 7.389, 9.022], [6.796, 8.162, 7.569], [7.65, 5.815, 6.714], [4.055, 0.388, 8.149], [0.745, 3.134, 7.571], [3.929, 0.814, 10.826], [5.234, 6.64, 22.304], [4.753, 9.265, 19.417], [4.603, 1.12, 15.703], [8.654, 5.665, 18.375], [5.234, 2.756, 23.778], [6.866, 8.189, 19.661], [3.484, 4.052, 23.408], [1.871, 9.23, 17.031], [1.734, 2.757, 23.78], [6.986, 9.304, 23.405], [10.484, 0.274, 22.019], [6.984, 2.803, 21.823], [8.737, 6.94, 16.615], [5.237, 8.009, 23.775], [5.234, 10.449, 23.83], [10.484, 1.376, 18.04], [3.482, 2.802, 21.823], [1.619, 5.398, 18.24], [3.484, 9.303, 23.405], [7.484, 1.579, 18.015], [6.982, 4.053, 23.408], [0.1, 2.788, 19.597], [1.938, 9.344, 19.178], [3.018, 2.085, 15.454], [3.484, 0.275, 22.016], [7.404, 4.166, 17.74], [8.732, 6.639, 22.306], [10.488, 8.053, 21.819], [3.599, 5.426, 18.881], [0.094, 3.988, 17.827], [10.485, 9.3, 23.407], [1.844, 1.491, 20.213], [3.486, 5.525, 22.018], [8.756, 9.152, 15.445], [5.017, 1.53, 20.193], [1.734, 6.639, 22.303], [2.279, 4.777, 16.446], [8.648, 6.889, 20.084], [2.89, 8.838, 15.142], [8.735, 8.008, 23.776], [8.734, 10.45, 23.835], [7.225, 2.922, 19.565], [5.416, 9.52, 14.932], [1.64, 4.13, 19.865], [10.485, 2.8, 21.826], [8.833, 0.185, 18.516], [0.036, 8.154, 19.709], [3.5, 0.507, 19.262], [8.88, 9.364, 20.0], [5.236, 1.39, 22.305], [3.486, 8.052, 21.821], [1.734, 5.198, 23.831], [5.234, 5.199, 23.832], [3.643, 3.507, 19.892], [1.734, 1.389, 22.307], [8.736, 2.758, 23.78], [8.871, 4.089, 19.796], [3.524, 0.02, 17.228], [8.731, 5.198, 23.834], [6.983, 5.525, 22.018], [1.71, 6.916, 20.215], [6.988, 8.053, 21.82], [1.734, 8.007, 23.774], [6.987, 0.277, 22.017], [1.735, 10.448, 23.833], [3.544, 7.629, 19.574], [10.483, 4.053, 23.409], [7.251, 9.33, 17.986], [5.298, 6.931, 20.272], [8.837, 1.531, 20.166], [8.736, 1.39, 22.308], [10.482, 5.525, 22.02], [5.57, 2.688, 16.303], [0.074, 9.638, 11.619], [3.009, 6.57, 15.403], [7.766, 2.704, 16.095], [0.724, 7.768, 15.859], [8.814, 0.119, 14.212], [5.274, 4.797, 17.45], [3.111, 3.098, 13.792], [0.01, 6.616, 18.405], [0.862, 8.815, 13.302], [6.751, 7.962, 16.305], [1.076, 2.514, 16.267], [5.087, 6.454, 16.04], [8.535, 4.501, 15.212], [2.671, 0.043, 13.048], [3.393, 2.408, 18.311], [2.744, 7.44, 17.581], [9.659, 1.903, 15.043], [4.796, 2.013, 13.605]]}, "structure_after_r2SCAN": {"cell_angstrom": [10.5, 10.5, 29.0], "elements": "O O O O O O Si O O O O O Si Si O O Si O O Si O O Si Si O O O Si O Si Si O O O O O Si O O O Si O O Si Si Si O Si Si Si Si Si O O Si Si O O O O O Si O O Si O O O O O O O Hf O Hf Hf O Hf Hf Hf O Hf O O O O O O O Hf Hf O Hf Hf O O O O Hf O O O Hf O O O O Hf O O O O O Hf O O O Hf Hf Hf O Hf O O O Hf Hf O O O O O O O O O O Hf Hf O O O Hf O O Y Y Y O Mg Y Mg O O Y Y O O O O O O O", "tags": "1101110100001111010000111111010101100110101000101111100111111001100000012111212122221221212121112122112121121112211121111222212211221222212111221111111111111111111", "positions_angstrom": [[6.918, 3.416, 13.442], [1.225, 2.368, 13.657], [5.738, 10.232, 6.278], [4.253, 7.079, 13.325], [2.717, 6.358, 11.235], [5.03, 2.518, 9.481], [6.43, 6.566, 7.506], [7.383, 6.735, 11.112], [1.25, 0.537, 7.391], [0.655, 1.933, 5.271], [3.642, 8.702, 6.716], [6.142, 5.999, 9.028], [3.838, 5.842, 12.332], [5.306, 8.35, 13.662], [10.062, 1.31, 9.087], [5.054, 9.243, 12.3], [0.728, 7.141, 7.907], [2.312, 1.965, 9.337], [9.621, 7.134, 5.361], [8.644, 1.46, 8.245], [10.139, 5.967, 7.665], [3.02, 0.403, 5.598], [3.671, 9.946, 11.863], [10.258, 1.863, 13.295], [8.9, 8.336, 12.389], [6.998, 4.118, 10.606], [8.516, 5.642, 13.153], [8.427, 4.068, 13.626], [0.461, 9.756, 5.165], [7.952, 7.054, 12.602], [0.999, 1.764, 8.428], [1.222, -0.477, 15.453], [2.16, 6.698, 7.255], [1.184, 7.503, 9.457], [5.062, 5.493, 11.38], [4.944, 6.432, 6.792], [1.363, 0.512, 5.775], [7.631, 2.353, 9.061], [5.723, 3.263, 19.485], [7.773, 0.113, 8.019], [3.859, 1.392, 9.427], [8.379, 9.39, 5.849], [3.293, 4.711, 13.301], [7.14, 9.61, 6.906], [4.124, 10.233, 6.656], [3.674, 7.267, 7.427], [6.61, 1.664, 11.469], [10.28, 2.947, 6.256], [2.733, 7.509, 10.132], [9.853, 7.606, 16.114], [1.935, 9.261, 14.216], [6.413, 5.595, 10.549], [9.382, 3.106, 12.688], [0.056, 8.493, 7.312], [9.87, 8.713, 5.859], [6.53, 2.633, 10.202], [10.34, 8.491, 17.52], [2.711, 8.957, 10.874], [10.087, 0.506, 12.378], [7.039, 5.985, 18.016], [7.221, 0.822, 13.95], [9.252, 5.818, 6.308], [8.962, 2.128, 6.794], [6.744, 7.528, 13.601], [6.336, 1.886, 13.105], [9.746, 4.379, 5.665], [3.961, 7.389, 9.022], [6.796, 8.162, 7.569], [7.65, 5.815, 6.714], [4.055, 0.388, 8.149], [0.745, 3.134, 7.571], [3.927, 0.646, 10.84], [5.49, 5.808, 22.101], [4.93, 8.396, 19.274], [4.515, 0.816, 16.133], [8.928, 4.929, 18.133], [5.489, 1.924, 23.574], [7.128, 7.365, 19.506], [3.74, 3.22, 23.204], [1.948, 8.558, 16.938], [1.99, 1.924, 23.577], [7.241, 8.471, 23.202], [10.74, -0.559, 21.816], [7.24, 1.97, 21.62], [8.866, 6.375, 16.43], [5.492, 7.176, 23.572], [5.49, 9.616, 23.626], [10.543, 0.788, 17.847], [3.738, 1.969, 21.619], [1.79, 4.726, 18.005], [3.74, 8.47, 23.202], [7.573, 0.857, 17.789], [7.238, 3.22, 23.204], [0.182, 2.122, 19.399], [2.052, 8.56, 19.113], [2.995, 1.599, 15.421], [3.74, -0.558, 21.812], [7.619, 3.442, 17.654], [8.988, 5.806, 22.102], [10.743, 7.22, 21.616], [3.782, 4.615, 18.639], [0.108, 3.432, 17.648], [10.74, 8.468, 23.203], [2.232, 0.752, 19.974], [3.741, 4.692, 21.815], [8.867, 8.659, 15.345], [5.293, 0.715, 20.006], [1.989, 5.806, 22.1], [2.285, 4.184, 16.168], [8.864, 6.076, 19.885], [2.958, 8.313, 15.043], [8.99, 7.175, 23.573], [8.989, 9.617, 23.631], [7.371, 2.175, 19.393], [5.445, 9.167, 15.038], [1.873, 3.256, 19.469], [10.741, 1.968, 21.622], [8.95, -0.534, 18.348], [0.267, 7.443, 19.555], [3.766, -0.408, 19.198], [9.088, 8.597, 19.826], [5.491, 0.557, 22.101], [3.741, 7.219, 21.617], [1.99, 4.366, 23.627], [5.489, 4.366, 23.629], [3.845, 2.598, 19.612], [1.99, 0.556, 22.104], [8.991, 1.925, 23.577], [9.048, 3.34, 19.674], [3.571, -0.771, 17.219], [8.986, 4.366, 23.63], [7.238, 4.692, 21.814], [1.924, 6.052, 20.015], [7.243, 7.22, 21.616], [1.989, 7.174, 23.571], [7.242, -0.556, 21.814], [1.991, 9.615, 23.629], [3.763, 6.748, 19.419], [10.739, 3.22, 23.206], [7.375, 8.642, 17.925], [5.542, 6.077, 20.062], [8.996, 0.759, 19.974], [8.992, 0.557, 22.105], [10.738, 4.692, 21.816], [5.689, 2.416, 16.103], [0.153, 9.173, 11.523], [3.127, 6.039, 15.269], [7.817, 2.092, 15.907], [0.83, 7.18, 15.662], [8.772, -0.451, 13.954], [5.586, 4.326, 17.354], [3.151, 2.75, 13.804], [0.22, 5.986, 18.18], [1.002, 8.451, 13.189], [6.859, 7.43, 16.17], [0.967, 1.962, 16.017], [5.208, 5.956, 15.913], [8.813, 3.896, 15.158], [2.753, -0.242, 13.139], [4.0, 1.471, 17.95], [2.855, 6.728, 17.446], [9.677, 1.294, 14.756], [4.787, 1.771, 13.448]]}, "run_times": ["melt and quench of 2 cells with the learned potential PET-MAD, 64 runs (163 atoms): 2,088 to 6,359 s each on 4 vCPUs (AMD EPYC, Intel Xeon).", "r²SCAN relaxation, 127 runs (163 atoms): 118 to 863 s each on 16 vCPUs (AMD EPYC, Intel Xeon).", "HSE06 single point, 4 runs (163 atoms): 732 to 803 s each on 16 vCPUs (AMD EPYC, Intel Xeon)."]}